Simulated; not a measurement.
{"formula": "V3W3Cr", "space_group": "P-1", "property": "plasma frequency and Fermi velocity", "method": {"name": "r²SCAN", "program": "The DFT code and BoltzTraP2 26.3.1", "known_error": "In our tests on 28 metals, its plasma frequencies missed the measured ones by 13% in the median and were mostly too high, most of all in the magnets Fe and FeSn, at 1.7 and 2.6 times the measured."}, "notes": ["The sums over the Fermi surface are at 300 K, without spin–orbit coupling. The plasma frequency is Drude's, unscreened. All electrons are taken to have one mean free path λ, which isn't calculated. Correlations that make electrons heavier are left out.", "The remaining notes are on the crystal's structure and ground state.", "r²SCAN puts the magnetic metals Cr, Fe and Co too low in energy beside many of their compounds, so one that has been made can seem unstable, most of all where that element is among its competing phases."], "caution": "Some of these results are doubtful; see the notes after them.", "values": {"plasma_frequency_eV": 4.98, "rms_fermi_velocity_1e5_m_per_s": 4.36, "resistivity_times_mean_free_path_1e-16_ohm_m2": 9.88, "lowest_plasma_frequency_eV": 4.56, "highest_plasma_frequency_eV": 5.38, "resistivity_times_mean_free_path_along_best_axis_1e-16_ohm_m2": 8.76, "resistivity_times_mean_free_path_along_worst_axis_1e-16_ohm_m2": 11.3}, "structure": {"cell": {"a": 5.066, "b": 6.605, "c": 6.65, "alpha": 99.01, "beta": 102.48, "gamma": 109.9}, "sites": [["V", "2i", 0.062, 0.4619, 0.3153], ["V", "2i", 0.2169, 0.3935, 0.9688], ["V", "2i", 0.3578, 0.82, 0.1016], ["W", "2i", 0.0705, 0.9629, 0.8238], ["W", "2i", 0.2156, 0.8868, 0.4647], ["W", "2i", 0.3643, 0.331, 0.6106], ["Cr", "2i", 0.4992, 0.7482, 0.7526]], "relaxed_in": "r²SCAN", "starting_structure": "a calculated one from the Alexandria database"}, "ground_state": {"method": "r²SCAN", "program": "dft", "energy_above_hull_meV_per_atom": 64, "magnetic_order": "none"}, "notes_on_the_results": {"notes": ["The plasma frequency is 5.38 eV at 10° from [101], 4.94 at 7° from [1−1−1] and 4.56 at 9° from [110], with a root mean square of 4.98. On their own k-mesh, these sums have 0.70 states per eV and atom at the Fermi level.", "The resistivity times λ is 8.76 × 10⁻¹⁶ Ω m² at 16° from [101], 9.91 at 11° from [011] and 11.3 at 17° from [110], with a harmonic mean of 9.88.", "These figures aren't quite converged: between the two densest k-meshes that were used, the lowest, the middle and the highest plasma frequency differ by 0.25, 0.19 and 0.14 eV, and their root mean square by 4%.", "A check of the slopes at some points suggests that the interpolation makes the plasma frequency about 5% too low."]}, "run_times": {"this_property": ["r²SCAN single point with band energies, 26 runs (14 atoms, 240 k-points): from 32 s (bands at 190 k-points) to 95 s (bands at 884 k-points) on 16 vCPUs, summing to 30 min.", "BoltzTraP2, band interpolation and Boltzmann transport, 3 runs (14 atoms): from 7 s (10 bands, 190 irreducible k-points) to 17 s (11 bands, 1,516 irreducible k-points) on 4 vCPUs (AMD EPYC), summing to 33 s.", "BoltzTraP2, band interpolation and Boltzmann transport, 2 runs (14 atoms, 11 bands): 49 s (4,422 irreducible k-points) and 9.2 min (12,877 irreducible k-points) on 32 vCPUs.", "Together these used 13 vCPU-hours."]}}